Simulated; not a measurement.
{"formula": "Ca10V6O25", "space_group": "P-6", "property": "lattice thermal conductivity", "of": {"temperature_K": 300}, "method": {"name": "harmonic phonons by finite displacements in r²SCAN", "program": "Our DFT code for the forces and phonopy 4.13 for the interpolation, with our own scripts for the force constants and sums", "known_error": "In our tests of r²SCAN, 11 of 136 crystals with a measured structure had an imaginary mode, and in 7 crystals whose lowest mode was at 20i to 73i cm⁻¹, VASP's lay within 9 cm⁻¹ of it."}, "notes": ["The remaining notes are on the crystal's structure and ground state.", "In our tests on thirteen oxides of pentavalent V, the gap in r²SCAN was from 13% narrower than the measured one to 30% wider, and more often wider."], "caution": "Some of these results are doubtful; see the notes after them.", "structure": {"cell": {"a": 9.943, "c": 6.86}, "sites": [["Ca", "2g", 0, 0, 0.2448], ["Ca", "2h", "1/3", "2/3", 0.2513], ["Ca", "3j", 0.459, 0.1013, 0], ["Ca", "3k", 0.3834, 0.3233, 0.5], ["V", "3j", 0.0863, 0.7201, 0], ["V", "3k", 0.0263, 0.3045, 0.5], ["O", "1e", "2/3", "1/3", 0], ["O", "3j", 0.0243, 0.8506, 0], ["O", "3j", 0.19, 0.4749, 0], ["O", "3k", 0.076, 0.8802, 0.5], ["O", "3k", 0.1581, 0.4982, 0.5], ["O", "6l", 0.0216, 0.6003, 0.1979], ["O", "6l", 0.3436, 0.097, 0.3069]], "relaxed_in": "r²SCAN", "starting_structure": "a calculated one from the Alexandria database"}, "values": {"conductivity_W_per_m_K": null}, "ground_state": {"method": "r²SCAN", "program": "our DFT code", "energy_above_hull_meV_per_atom": 0, "magnetic_order": "none"}, "notes_on_the_results": {"notes": ["No conductivity was calculated, since the Boltzmann equation needs every phonon to be real.", "There are imaginary modes at 1 of the 4 wavevectors that were calculated. The lowest calculated mode is 20i cm⁻¹ at Γ. It has 66% of its kinetic energy on O and 27% on Ca. O moves furthest. So the crystal would probably distort at 0 K, unless zero-point motion prevents it. Heat can make such a structure stable, which harmonic phonons can't show.", "The remaining notes are on the crystal's structure and ground state.", "Learned potentials relaxed some other structures of this formula and put them higher, and DFT didn't calculate them, so one may still be lower."]}, "run_times": {"this_property": ["Our DFT code, r²SCAN single point, 208 runs: from 22 s (41 atoms, 48 k-points) to 95 s (82 atoms, 24 k-points) on 16 vCPUs, summing to 3.2 h.", "Our DFT code, r²SCAN DFPT permittivity and Born charges with their ground state (41 atoms, 36 k-points, further k-points of its own for the field's response): 29 s on 16 vCPUs (AMD EPYC).", "phonopy, phonon spectrum and thermal properties from given force constants (41 atoms): 11 s on 4 vCPUs (AMD EPYC).", "phonopy, phonon density of states from given force constants (41 atoms): 4 s on 4 vCPUs (AMD EPYC).", "Together these used 51 vCPU-hours."]}}